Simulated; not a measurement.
{"series": "Capture at the levels of C_O–F_O in β-Ga₂O₃", "what_changes": "the charge", "about": "These values are gathered from the members' own records, and the series may have further members that aren't given here. A pair of members is compared in the methods that have both. The methods disagree on it if two put it in opposite orders, each by more than any stated margin, and it's otherwise too close to tell if one is within that margin. Signs are counted likewise. A percentage is null where the mean size is within the margin. Agreement between methods doesn't show that they're right.", "quantities": [{"quantity": "the level above the valence band, in eV", "methods_and_checks": ["DFT, in supercells of 120 to 224 sites, with the screened hybrid HSE06, r²SCAN with 1/ε∞ of exact exchange (DD-r²SCAN), the middle-range hybrid HISS and plain r²SCAN. Each has its own band edges and its own curves, along the line between the two charges' minima. A small v is a vacancy. HSE06's levels passed their lab check, missing 55 measured ones, mostly in Si, Ge and GaN, by 0.13 eV on average (10% of the gap), while HISS's and r²SCAN's failed it. HSE06's differences within a host missed by 0.14 eV, nearly their own mean size, its only three in oxides were about 0.4 eV too shallow, and no gate oxide or silicon nitride was checked."], "members": [{"member": "(+3/+2)", "note": "It lies on site 1 of O's 3 kinds (3 Ga at a mean 1.91 Å in the crystal) and site 1 of O's 3 kinds (3 Ga at a mean 1.91 Å in the crystal). +2 is never the stable charge. Its own record has further notes.", "HSE06": 2.47, "DD-r²SCAN": 3.1, "HISS": 3.14, "r²SCAN": 1.49}, {"member": "(+1/0)", "note": "It lies on site 1 of O's 3 kinds (3 Ga at a mean 1.91 Å in the crystal) and site 3 of O's 3 kinds (3 Ga at a mean 1.87 Å in the crystal). 0 is never the stable charge. Its own record has further notes.", "HSE06": 3.21, "DD-r²SCAN": 3.67, "HISS": 3.76, "r²SCAN": 2.13}], "agreement": {"margin": 0.03, "all methods": {"on_each_member's_sign": {"disagree": 0}, "on_each_pair's_order": {"disagree": 0}}, "DD-r²SCAN against HSE06": {"on_each_member's_sign": {"disagree": 0}, "on_each_pair's_order": {"disagree": 0}, "mean_difference": 0.545, "mean_absolute_difference_as_percent_of_the_mean_size": 19.2, "mean_absolute_difference_in_changes_between_members_as_percent_of_their_mean_size": 23.0}, "HISS against HSE06": {"on_each_member's_sign": {"disagree": 0}, "on_each_pair's_order": {"disagree": 0}, "mean_difference": 0.61, "mean_absolute_difference_as_percent_of_the_mean_size": 21.5, "mean_absolute_difference_in_changes_between_members_as_percent_of_their_mean_size": 16.2}, "r²SCAN against HSE06": {"on_each_member's_sign": {"disagree": 0}, "on_each_pair's_order": {"disagree": 0}, "mean_difference": -1.03, "mean_absolute_difference_as_percent_of_the_mean_size": 36.3, "mean_absolute_difference_in_changes_between_members_as_percent_of_their_mean_size": 13.5}}}, {"quantity": "the mean of the two charges' relaxation energies, in eV", "methods_and_checks": ["DFT, in supercells of 120 to 224 sites, with the screened hybrid HSE06, r²SCAN with 1/ε∞ of exact exchange (DD-r²SCAN), the middle-range hybrid HISS and plain r²SCAN. Each has its own band edges and its own curves, along the line between the two charges' minima. A small v is a vacancy. These missed their lab check: 20 in HSE06, mostly in GaN, were too large by 0.17 eV on average (53% of their mean), as an offset and not a factor, though changes within a host were good to 28%."], "members": [{"member": "(+3/+2)", "note": "It lies on site 1 of O's 3 kinds (3 Ga at a mean 1.91 Å in the crystal) and site 1 of O's 3 kinds (3 Ga at a mean 1.91 Å in the crystal). +2 is never the stable charge. Its own record has further notes.", "HSE06": 1.29, "DD-r²SCAN": 1.38, "HISS": 1.4, "r²SCAN": 1.21}, {"member": "(+1/0)", "note": "It lies on site 1 of O's 3 kinds (3 Ga at a mean 1.91 Å in the crystal) and site 3 of O's 3 kinds (3 Ga at a mean 1.87 Å in the crystal). 0 is never the stable charge. Its own record has further notes. HSE06's, DD-r²SCAN's, HISS's and r²SCAN's rest on an extended curve."}]}, {"quantity": "the classical barrier to capturing an electron, in eV, where the level is in the gap and the curves give one under 2.5", "methods_and_checks": ["DFT, in supercells of 120 to 224 sites, with the screened hybrid HSE06, r²SCAN with 1/ε∞ of exact exchange (DD-r²SCAN), the middle-range hybrid HISS and plain r²SCAN. Each has its own band edges and its own curves, along the line between the two charges' minima. A small v is a vacancy. These missed their lab check: half of 16 in HSE06 were 0.12 to 2.3 eV where the measured activation energy is under 0.09, so a high one doesn't show that the real capture is slow."], "members": [{"member": "(+3/+2)", "note": "It lies on site 1 of O's 3 kinds (3 Ga at a mean 1.91 Å in the crystal) and site 1 of O's 3 kinds (3 Ga at a mean 1.91 Å in the crystal). +2 is never the stable charge. Its own record has further notes. HSE06's, DD-r²SCAN's and r²SCAN's rest on an extended curve.", "HSE06": 0.05, "r²SCAN": 0.03}, {"member": "(+1/0)", "note": "It lies on site 1 of O's 3 kinds (3 Ga at a mean 1.91 Å in the crystal) and site 3 of O's 3 kinds (3 Ga at a mean 1.87 Å in the crystal). 0 is never the stable charge. Its own record has further notes. DD-r²SCAN's and HISS's rest on an extended curve."}]}]}